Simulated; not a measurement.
{"material": "amorphous SiO₂/largely crystalline HfO₂ with an oxide layer of 75% Ge and 25% Ta", "family": "dipole layers between amorphous silica and largely crystalline hafnia", "design": {"dopant": "Ta", "codopant": "Ge", "share": 75}, "added_cations_1e14_per_cm2": {"Ge": 5.44, "Ta": 1.81}, "method": "Learned potentials made this structure. NEP89 quenched the two films, and PET-MAD relaxed them, and then, with every mass set to 25 u, melted the middle of the stack at 5000 K, held it at 3200 K for 4.5 ps, cooled it to 1400 K in 9 ps and then to 100 K, and relaxed it. r²SCAN at 500 eV (PAW, Γ point, dipole correction) then relaxed it for up to 12 steps, towards 0.12 eV/Å. Atoms tagged 0 stayed where the potentials put them, and those tagged 2 moved as one body. The undoped stacks' and crystalline oxides' values were calculated beforehand in the DFT code, with the same PAW files. A threshold shift is the vacuum step of a blank, which is the same stack with a layer of HfO₂, less this stack's.", "check_against_measurements": "This method missed its check: for six elements, differences between mean shifts were 0.32 V off, where 0.25 was allowed and predicting no change gives 0.44. That supports a large change's direction, and not its size. The other quantities are unchecked. No measured shift was compared for Ge.", "limits": "There is no silicon channel, gate metal or fixed charge, and the layer was put at the interface by hand. The potentials have no explicit long-range electrostatics. PET-MAD's energies favour large dipoles more than r²SCAN's do, so it probably exaggerates differences between layers. The slab's free faces can set its gap. The melt's height is fixed by an assumed volume for each oxide, which the added thickness mostly repeats.", "note": "This is one small glass. Its step scatters from glass to glass by 0.6 to 1.2 V, depending on the layer, so only the mean of many is a prediction. A state's shares are as the DFT code divides it among the atoms, and another division would give other shares.", "zero_of_the_shifts": "The blank only adds HfO₂ to HfO₂, which should shift nothing, yet its vacuum step lies 0.26 ± 0.05 V from that of the stack with no layer, for an unknown cause. So the zero of these shifts is unsure by about that much, and those from the blank were mostly more negative than the measured ones. This layer's mean shift is negative from the blank and positive from the stack with no layer, so the calculation doesn't show which way it moves a threshold.", "threshold_shift_of_all_cells_V": {"mean": -0.209, "standard_error": 0.072, "cells": 126, "mean_from_the_stack_with_no_layer": 0.06}, "r2SCAN": {"vacuum_step_hafnia_less_silica_eV": -0.12, "slab_gap_eV": 3.04, "highest_filled_state_shares": {"O": 0.95, "Si": 0.0, "Hf": 0.05, "Ge": 0.0, "Ta": 0.0}, "lowest_empty_state_shares": {"O": 0.46, "Si": 0.01, "Hf": 0.16, "Ge": 0.1, "Ta": 0.27}, "threshold_shift_V": -1.54, "largest_force_left_eV_per_angstrom": 0.069, "dopants": {"Ge": {"effective_coordination_number": 3.98, "oxygen_bond_angstrom": 1.755, "share_of_its_oxygens_on_Si": 0.21, "share_of_its_oxygens_on_Hf": 0.47}, "Ta": {"effective_coordination_number": 4.6, "oxygen_bond_angstrom": 1.903, "share_of_its_oxygens_on_Si": 0.0, "share_of_its_oxygens_on_Hf": 0.67}}, "Si_O_Si_bridges": 45, "oxygens_on_one_Si": 6, "O_O_bonds": 0}, "structure_from_the_learned_potentials": {"cell_angstrom": [10.5, 10.5, 29.0], "elements": "O O O O O O Si O O O O Si O Si O O O O O O Si Si O O O Si O O Si Si O O Si O O O Si Si O O O Si O Si O Si O O O O O Si Si Si O O Si Si O Si O Si O Si O O O Si O O O Si O Hf Hf O O Hf O Hf Hf O O Hf O O Hf O O O O O Hf Hf Hf O O O O O O Hf O Hf O O O Hf O Hf O Hf Hf Hf O O Hf O O O O O O Hf O O O O O O O O Hf O O O Hf Hf O O Hf Hf O O O O O O O Ge O O O Ta O Ta O O Ge O Ge O Ge O O Ge O O Ge", "tags": "0111001010010010101010111001010000101100101101000110011100100100110111011222112211222222211111112221222212221112211111212111122211211221212221111111111111111111111111111", "positions_angstrom": [[5.513, 0.102, 5.409], [9.84, 0.624, 9.784], [0.05, 6.32, 12.011], [5.767, 3.548, 16.49], [1.048, 9.253, 6.172], [4.401, 6.578, 8.297], [4.35, 3.395, 9.582], [0.268, 1.223, 5.368], [4.946, 10.106, 11.799], [9.171, 1.807, 7.354], [7.974, 6.078, 5.24], [4.69, 1.213, 11.848], [6.774, 4.021, 6.218], [9.333, 6.546, 7.981], [7.502, 9.852, 12.148], [2.059, 8.61, 8.486], [9.913, 8.826, 11.142], [5.366, 3.629, 8.3], [9.337, 6.722, 9.622], [2.837, 3.448, 8.859], [5.084, 7.778, 9.246], [8.251, 4.642, 6.018], [4.51, 4.479, 10.826], [8.087, 7.035, 12.039], [5.984, 1.756, 12.725], [6.03, 10.327, 8.423], [4.247, 4.987, 6.255], [6.557, 0.06, 9.903], [10.263, 1.562, 8.506], [2.405, 8.746, 10.001], [8.074, 7.434, 7.427], [4.642, 2.486, 6.001], [9.298, 1.867, 5.734], [9.106, 3.44, 5.296], [0.547, 0.621, 12.214], [2.879, 0.58, 5.908], [6.296, 9.489, 11.114], [1.555, 6.126, 11.418], [4.71, 0.629, 7.882], [7.489, 8.835, 5.313], [4.303, 4.155, 13.7], [4.408, 0.924, 6.292], [1.85, 7.612, 10.937], [1.736, 1.781, 12.389], [7.22, 0.104, 7.369], [4.34, 5.086, 12.364], [5.75, 8.758, 8.186], [9.016, 5.047, 7.408], [2.831, 7.26, 6.352], [1.69, 2.824, 11.187], [1.727, 10.125, 10.428], [1.318, 0.357, 6.288], [1.547, 7.996, 7.079], [1.509, 3.607, 9.78], [2.805, 5.712, 12.355], [1.388, 5.166, 10.128], [7.268, 7.373, 5.993], [4.265, 6.544, 6.675], [6.203, 7.961, 10.499], [5.257, 3.793, 6.687], [1.049, 0.831, 7.825], [6.999, 6.702, 13.217], [5.643, 7.14, 6.033], [7.098, 10.354, 5.758], [4.588, 1.988, 10.413], [3.974, 8.614, 10.043], [0.276, 7.023, 7.361], [0.159, 10.236, 10.873], [5.599, 6.114, 12.574], [0.208, 3.024, 9.053], [8.124, 0.929, 5.096], [9.444, 7.226, 11.187], [2.204, 7.302, 20.154], [0.319, 1.857, 23.473], [0.32, 7.112, 23.472], [5.572, 3.01, 23.895], [9.407, 1.781, 19.709], [4.237, 7.629, 16.282], [9.073, 8.262, 23.896], [9.07, 9.697, 22.368], [0.22, 0.326, 19.767], [2.831, 8.885, 15.536], [2.064, 8.26, 23.898], [7.319, 7.114, 23.477], [7.319, 0.608, 21.887], [3.819, 0.608, 21.885], [2.07, 4.446, 22.375], [5.57, 8.262, 23.904], [9.07, 5.82, 23.845], [1.359, 5.776, 18.078], [5.434, 6.03, 15.744], [4.117, 4.846, 17.917], [7.326, 4.866, 16.023], [6.143, 10.153, 18.457], [6.973, 6.542, 19.772], [5.392, 9.784, 20.243], [7.323, 3.334, 22.08], [3.82, 5.859, 21.89], [0.323, 5.851, 21.892], [0.569, 3.045, 18.123], [0.321, 3.325, 22.083], [3.819, 7.11, 23.476], [5.567, 0.57, 23.842], [2.068, 9.695, 22.367], [5.519, 4.679, 20.24], [0.32, 8.575, 22.073], [2.072, 5.818, 23.846], [5.571, 4.451, 22.371], [2.804, 6.092, 15.659], [5.646, 3.619, 18.572], [0.313, 4.703, 15.765], [5.569, 9.698, 22.372], [9.073, 4.448, 22.374], [8.979, 8.67, 18.108], [5.112, 7.188, 20.036], [9.404, 4.584, 20.05], [0.534, 6.122, 19.863], [6.416, 1.698, 18.482], [2.068, 3.007, 23.903], [8.24, 3.377, 17.611], [3.82, 3.333, 22.086], [7.726, 3.134, 15.146], [3.924, 2.406, 18.595], [3.596, 5.784, 19.629], [2.63, 3.029, 16.178], [9.068, 0.567, 23.84], [3.82, 8.582, 22.087], [0.319, 0.601, 21.888], [8.418, 8.056, 16.222], [0.503, 7.664, 16.23], [7.318, 5.86, 21.892], [3.609, 7.554, 18.082], [7.253, 1.771, 16.493], [9.07, 3.01, 23.9], [5.568, 5.82, 23.845], [1.94, 0.652, 16.665], [7.32, 1.864, 23.469], [3.633, 8.817, 19.755], [7.319, 8.582, 22.086], [2.068, 0.565, 23.839], [3.819, 1.86, 23.471], [4.091, 4.474, 15.675], [2.048, 9.983, 20.206], [7.129, 8.375, 18.869], [4.046, 10.158, 18.125], [5.776, 8.947, 16.526], [2.027, 4.677, 20.295], [1.125, 2.354, 13.782], [6.899, 5.46, 18.116], [7.161, 8.911, 15.422], [8.865, 1.62, 13.153], [10.09, 1.981, 15.843], [0.121, 10.15, 14.671], [3.661, 1.298, 17.182], [9.319, 7.007, 19.16], [1.154, 9.502, 16.098], [0.252, 9.744, 17.872], [7.705, 5.766, 14.311], [1.199, 6.084, 16.406], [5.217, 1.132, 16.184], [9.462, 3.274, 18.889], [7.929, 10.465, 17.4], [0.838, 3.117, 16.399], [7.387, 0.148, 14.868], [3.263, 1.333, 12.615], [10.235, 1.336, 14.2], [9.318, 9.586, 20.1], [6.55, 8.107, 13.98], [7.357, 0.764, 13.18]]}, "structure_after_r2SCAN": {"cell_angstrom": [10.5, 10.5, 29.0], "elements": "O O O O O O Si O O O O Si O Si O O O O O O Si Si O O O Si O O Si Si O O Si O O O Si Si O O O Si O Si O Si O O O O O Si Si Si O O Si Si O Si O Si O Si O O O Si O O O Si O Hf Hf O O Hf O Hf Hf O O Hf O O Hf O O O O O Hf Hf Hf O O O O O O Hf O Hf O O O Hf O Hf O Hf Hf Hf O O Hf O O O O O O Hf O O O O O O O O Hf O O O Hf Hf O O Hf Hf O O O O O O O Ge O O O Ta O Ta O O Ge O Ge O Ge O O Ge O O Ge", "tags": "0111001010010010101010111001010000101100101101000110011100100100110111011222112211222222211111112221222212221112211111212111122211211221212221111111111111111111111111111", "positions_angstrom": [[5.513, 0.102, 5.409], [9.778, 0.593, 9.724], [-0.023, 6.294, 11.978], [5.271, 3.52, 16.444], [1.048, 9.253, 6.172], [4.401, 6.578, 8.297], [4.329, 3.357, 9.567], [0.268, 1.223, 5.368], [4.85, 10.099, 11.789], [9.171, 1.807, 7.354], [7.974, 6.078, 5.24], [4.527, 1.193, 11.814], [6.774, 4.021, 6.218], [9.333, 6.546, 7.981], [7.411, 9.904, 12.168], [2.059, 8.61, 8.486], [9.805, 8.81, 11.125], [5.366, 3.629, 8.3], [9.285, 6.704, 9.615], [2.837, 3.448, 8.859], [5.06, 7.79, 9.251], [8.251, 4.642, 6.018], [4.449, 4.409, 10.816], [8.009, 6.99, 12.058], [5.795, 1.816, 12.646], [6.03, 10.327, 8.423], [4.247, 4.987, 6.255], [6.507, 0.063, 9.912], [10.263, 1.562, 8.506], [2.359, 8.757, 10.008], [8.074, 7.434, 7.427], [4.642, 2.486, 6.001], [9.298, 1.867, 5.734], [9.106, 3.44, 5.296], [0.382, 0.653, 12.148], [2.879, 0.58, 5.908], [6.226, 9.504, 11.136], [1.475, 6.135, 11.365], [4.71, 0.629, 7.882], [7.489, 8.835, 5.313], [4.064, 4.112, 13.656], [4.408, 0.924, 6.292], [1.743, 7.63, 10.908], [1.586, 1.788, 12.36], [7.22, 0.104, 7.369], [4.232, 5.033, 12.334], [5.75, 8.758, 8.186], [9.016, 5.047, 7.408], [2.831, 7.26, 6.352], [1.632, 2.87, 11.188], [1.644, 10.119, 10.43], [1.318, 0.357, 6.288], [1.547, 7.996, 7.079], [1.498, 3.621, 9.762], [2.739, 5.738, 12.273], [1.341, 5.188, 10.059], [7.268, 7.373, 5.993], [4.265, 6.544, 6.675], [6.162, 7.975, 10.511], [5.257, 3.793, 6.687], [1.049, 0.831, 7.825], [6.846, 6.68, 13.186], [5.643, 7.14, 6.033], [7.098, 10.354, 5.758], [4.457, 1.923, 10.356], [3.926, 8.588, 10.051], [0.276, 7.023, 7.361], [0.061, 10.212, 10.845], [5.507, 6.024, 12.505], [0.203, 3.021, 9.036], [8.124, 0.929, 5.096], [9.353, 7.206, 11.191], [1.604, 7.283, 20.055], [-0.307, 1.818, 23.371], [-0.307, 7.072, 23.369], [4.946, 2.971, 23.793], [8.841, 1.737, 19.537], [3.736, 7.63, 16.191], [8.447, 8.222, 23.794], [8.444, 9.658, 22.265], [-0.362, 0.278, 19.679], [2.34, 8.905, 15.463], [1.438, 8.22, 23.795], [6.693, 7.074, 23.374], [6.693, 0.568, 21.785], [3.192, 0.568, 21.783], [1.443, 4.407, 22.272], [4.944, 8.222, 23.802], [8.444, 5.78, 23.743], [0.844, 5.832, 17.991], [4.971, 6.029, 15.672], [3.554, 4.814, 17.804], [6.865, 4.802, 15.982], [5.591, 10.139, 18.395], [6.355, 6.507, 19.691], [4.798, 9.751, 20.149], [6.697, 3.294, 21.978], [3.193, 5.82, 21.787], [-0.304, 5.811, 21.79], [0.082, 3.087, 18.076], [-0.305, 3.285, 21.98], [3.193, 7.07, 23.374], [4.94, 0.53, 23.739], [1.442, 9.655, 22.264], [4.894, 4.651, 20.151], [-0.307, 8.535, 21.971], [1.446, 5.778, 23.744], [4.945, 4.411, 22.268], [2.348, 6.079, 15.552], [5.035, 3.581, 18.509], [-0.112, 4.696, 15.662], [4.943, 9.659, 22.27], [8.447, 4.409, 22.272], [8.398, 8.652, 18.05], [4.499, 7.149, 19.946], [8.82, 4.545, 19.95], [-0.065, 6.106, 19.776], [5.862, 1.693, 18.394], [1.441, 2.967, 23.801], [7.809, 3.361, 17.429], [3.194, 3.293, 21.983], [7.172, 3.078, 15.024], [3.343, 2.349, 18.51], [2.968, 5.757, 19.512], [2.176, 3.016, 16.102], [8.442, 0.528, 23.738], [3.194, 8.542, 21.985], [-0.307, 0.561, 21.786], [7.97, 8.116, 16.134], [0.023, 7.627, 16.005], [6.692, 5.821, 21.79], [3.064, 7.531, 17.971], [6.694, 1.748, 16.401], [8.444, 2.97, 23.798], [4.941, 5.78, 23.742], [1.388, 0.632, 16.623], [6.694, 1.824, 23.367], [3.045, 8.791, 19.657], [6.692, 8.542, 21.983], [1.442, 0.525, 23.736], [3.192, 1.82, 23.368], [3.649, 4.464, 15.604], [1.456, 9.946, 20.099], [6.52, 8.322, 18.746], [3.526, 10.105, 18.004], [5.279, 8.952, 16.326], [1.409, 4.655, 20.187], [0.931, 2.358, 13.728], [6.352, 5.376, 18.068], [6.719, 8.937, 15.302], [8.644, 1.718, 13.065], [9.71, 2.033, 15.716], [-0.297, 10.174, 14.547], [3.129, 1.26, 17.075], [8.722, 6.966, 19.063], [0.638, 9.465, 16.014], [-0.291, 9.656, 17.784], [7.447, 5.787, 14.367], [0.738, 6.087, 16.301], [4.669, 1.114, 16.047], [8.943, 3.256, 18.778], [7.369, 10.45, 17.344], [0.402, 3.147, 16.366], [6.985, 0.186, 14.798], [3.095, 1.28, 12.578], [9.994, 1.39, 14.111], [8.702, 9.567, 20.002], [6.296, 8.108, 13.813], [7.156, 0.85, 13.147]]}, "run_times": ["melt and quench of 2 cells with the learned potential PET-MAD, 64 runs (169 atoms): 2,138 to 6,758 s each on 4 vCPUs (AMD EPYC, Intel Xeon).", "r²SCAN relaxation, 127 runs (169 atoms): 109 to 902 s each on 16 vCPUs (AMD EPYC, Intel Xeon).", "HSE06 single point, 4 runs (169 atoms): 449 to 876 s each on 16 vCPUs (AMD EPYC, Intel Xeon)."]}